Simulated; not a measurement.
{"molecule": "Ru(allyl)(cod)", "what": "How (allyl)(1,5-cyclooctadiene)ruthenium ionises, takes up an electron and breaks into ions, in the gas", "formula": "C11H17Ru", "ligands": {"allyl": "allyl", "cod": "1,5-cyclooctadiene"}, "about": "Each species is calculated as one molecule in vacuum, in its lowest form found. Molecules are chosen to fill series, and some have never been made.", "series": ["The ions of Ru(allyl)ₙ(cod), in the gas", "Ions by the loss of cod from Ru(allyl)ₙ(cod), in the gas"], "method": {"program": "PySCF 2.15.1, with density fitting. Our own code converges most of its orbitals, by direct minimisation, moves the atoms, and does some of its sums in a faster order.", "structures": "Relaxed in ωB97X-D3(BJ) and def2-TZVP (def2-SVP on C and H past 12 atoms), with core potentials beyond Kr, and with diffuse s and p functions for an anion. Differences of its forces gave the harmonic vibrations. Hirshfeld's charges and spins rest on spherical, spin-restricted Hartree–Fock atoms in their ground configurations, with fractional fillings.", "search": "A neutral's shapes, conformers and spins were searched with the learned potential OrbMol-v2, and then with DFT. Each ion was relaxed in its likely spins, first in def2-SVP, from the neutral's structure, from forms that the potential proposed and, with up to 8 atoms, from stretched and bent ones. It's the lowest form that any start reached, even if its bonds changed. Other isomers weren't searched for, and may lie lower.", "energies": "Differences of single points on those structures, with all electrons and scalar relativity (X2C), in x2c-TZVPPall with diffuse s, p and d functions (on H, x2c-TZVPall with a diffuse s). Each electronic state is the lowest found in ωB97X-D3(BJ), and the other methods start from it. Open shells are unrestricted, and so is a singlet where that was found to lower it. The main method is ωB97M-V, whose VV10 term is added after convergence, and B2GP-PLYP is a double hybrid. Each species has the spin that is lowest in ωB97M-V, unless all three other functionals put another lower. PBE0, and r²SCAN more so, tend to spread a hole or an extra electron too widely, which makes such ions too stable. An anion counts only if it holds its electron, in ωB97M-V and at its own structure, since the energy of one that doesn't depends on the basis.", "shared_terms": "Every method's value includes the same spin–orbit shift, from two-component X2C with Boettger's screening, in a split-valence basis, with 30% exact and 70% non-collinear Slater exchange, whose spin part is scaled where a transition metal's spin would otherwise change. In tests that scaling itself lowered a state by up to 0.14 eV (2% of an ionisation energy), and which states had it isn't recorded. The shift can also miss much of a degenerate level's lowering, which matters most in small radicals of heavy metals. Adiabatic values and thresholds are for 0 K, with the same unscaled zero-point energies. Vertical ones have none. An affinity is positive where the anion lies below the neutral.", "neutrals_whose_search_was_refined_in_PBE0-D3(BJ)_in_dft": ["Ru(allyl)(cod)", "Ru(cod)", "allyl", "Ru(allyl)", "cod"]}, "checks_against_measurements": ["On 24 measured vertical ionisation energies of transition metals' compounds (d⁰ and d¹⁰ halides and oxides, metallocenes and two carbonyls), ωB97M-V is off by a mean of 0.22 eV (2.3%), which passes the limit of 5% that was set beforehand, as do its trends. It had no case like this one, so this counts as unchecked.", "On 23 measured adiabatic ionisation energies of transition metals' compounds (small oxides, carbonyls, Cp compounds and three monofluorides), ωB97M-V is off by a mean of 0.22 eV (2.9%), which passes the limit of 5% that was set beforehand, as do its trends. It had no case like this one, so this counts as unchecked.", "On 36 measured adiabatic electron affinities of transition metals' compounds (mostly oxides and carbonyls, with only two halides), ωB97M-V is off by a mean of 0.20 eV (9.8%), which passes the limit of 12% that was set beforehand, as do its trends. It had no case like this one, so this counts as unchecked.", "On 14 measured vertical detachment energies (two thirds of them of metal halides' closed-shell anions), ωB97M-V is off by a mean of 0.13 eV (2.7%), but that is too few to judge. It gave no value for 1 more. Its mean signed error is -2.0%, and its largest is 0.22 eV. Its differences between related molecules are 17% off, and 5 of the 5 that are clearly not zero have the right sign. The other methods' mean errors are PBE0-D3(BJ) 11.1% on 14, r²SCAN-D4 15.0% on 14, B2GP-PLYP-D3(BJ) 5.4% on 14, CCSD(T) 1.2% on 14.", "On 16 measured thresholds of dissociative ionisation (of halomethanes, three hydrides and three carbonyls), ωB97M-V is off by a mean of 0.25 eV (2.1%), which passes the limit of 3% that was set beforehand, as do its trends. It had no case like this one, so this counts as unchecked.", "Vertical affinities and the other thresholds have no check of their own."], "check_of_the_search": "120 of these molecules, of up to 25 atoms, were drawn at random and calculated again from other starts, with twice the search. Of 63 main-group ones, 59 kept their ionisation energies and adiabatic affinity within 0.05 eV (about 0.5% of an ionisation energy), and in 1 a value changed by over 0.2 eV or only one search found the ion. Of 57 with a transition metal, 54 kept their ionisation energies and adiabatic affinity within 0.05 eV (about 0.5% of an ionisation energy), and in none a value changed by over 0.2 eV or only one search found the ion.", "check_in_a_second_code": "Psi4 1.11 repeated ωB97M-V's single points for 56 small molecules drawn at random, from its own first guess and with no search for the electronic state. Of 99 adiabatic ionisation energies and affinities, 88 agree within 0.02 eV (about 0.2% of an ionisation energy, or 1% of an affinity), and 9 differ by over 0.1 eV. In 8 of those Psi4's total energies are the higher, as they would be if it stopped in a higher state. The median difference is 0.3 meV. ", "doubts": ["Some of these results are doubtful; see the notes after them."], "ionisation": {"vertical_ionisation_energy": {"eV": {"ωB97M-V": 6.77, "PBE0-D3(BJ)": 6.71, "r²SCAN-D4": 6.73, "B2GP-PLYP-D3(BJ)": 6.96}, "agreement": "They agree on its sign, and span 0.25 eV (4% of ωB97M-V's).", "of_which_eV": {"spin–orbit": -0.01}}, "adiabatic_ionisation_energy": {"eV": {"ωB97M-V": 6.2, "PBE0-D3(BJ)": 6.2, "r²SCAN-D4": 6.17, "B2GP-PLYP-D3(BJ)": 6.12}, "agreement": "They agree on its sign, and span 0.08 eV (1% of ωB97M-V's).", "of_which_eV": {"zero-point": 0.08, "spin–orbit": 0.0}}, "the_ion's_relaxation_from_the_neutral's_structure_in_ωB97M-V_eV": -0.66, "the_orbital_that_is_emptied_in_ωB97M-V": {"percent_on": {"Ru 4d": 84, "C 2p": 10}, "rms_radius_Å": 1.4, "without_that_electron_it_is_a": "triplet"}}, "attachment": {"vertical_electron_affinity": {"eV": {"ωB97M-V": 0.83, "PBE0-D3(BJ)": 0.81, "r²SCAN-D4": 0.92, "B2GP-PLYP-D3(BJ)": 1.28}, "agreement": "They agree on its sign, and span 0.47 eV (57% of ωB97M-V's).", "of_which_eV": {"spin–orbit": 0.0}}, "adiabatic_electron_affinity": {"eV": {"ωB97M-V": 1.14, "PBE0-D3(BJ)": 1.15, "r²SCAN-D4": 1.23, "B2GP-PLYP-D3(BJ)": 1.52}, "agreement": "They agree on its sign, and span 0.38 eV (33% of ωB97M-V's).", "of_which_eV": {"zero-point": 0.09, "spin–orbit": 0.0}}, "anion's_vertical_detachment_energy": {"eV": {"ωB97M-V": 1.81, "PBE0-D3(BJ)": 1.77, "r²SCAN-D4": 1.82, "B2GP-PLYP-D3(BJ)": 2.12}, "agreement": "They agree on its sign, and span 0.35 eV (19% of ωB97M-V's).", "of_which_eV": {"spin–orbit": 0.0}}, "the_ion's_relaxation_from_the_neutral's_structure_in_ωB97M-V_eV": -0.22, "the_extra_electron's_orbital_in_the_relaxed_anion_in_ωB97M-V": {"percent_on": {"Ru 4d": 86, "H 1s": 6, "C 2p": 6}, "rms_radius_Å": 1.4, "without_that_electron_it_is_a": "doublet"}}, "breaking": {"a_threshold_is": "The least energy that an electron has to bring, for two parts at rest in their lowest forms. An ion can appear later than that, since no barrier or rate of breaking is calculated, and attachment happens only at the molecule's resonances, which aren't calculated either. A negative threshold means that the step gives out energy. To break a bond into neutrals or an ion pair, an electron usually has to excite the molecule first, which can take several eV more than the energy given. Only the breaks that are listed were calculated, and another, such as one within a ligand or the loss of H2 or HX, may need less.", "breaks": [{"parts": [{"species": "Ru(cod)", "name": "(1,5-cyclooctadiene)ruthenium", "spins": {"Ru(cod)": "singlet", "Ru(cod)⁺": "doublet", "Ru(cod)⁻": "doublet"}, "in_ωB97M-V_eV": {"adiabatic ionisation energy": 6.08, "adiabatic electron affinity": 0.03}}, {"species": "allyl", "name": "allyl radical", "spins": {"allyl": "doublet", "allyl⁺": "singlet", "allyl⁻": "singlet"}, "in_ωB97M-V_eV": {"adiabatic ionisation energy": 8.01, "adiabatic electron affinity": 0.49}}], "thresholds": [{"bond dissociation energy at 0 K": "Ru(allyl)(cod) → Ru(cod) + allyl", "eV": {"ωB97M-V": 2.81, "PBE0-D3(BJ)": 2.73, "r²SCAN-D4": 2.74, "B2GP-PLYP-D3(BJ)": 2.77}, "agreement": "They agree on its sign, and span 0.08 eV (3% of ωB97M-V's).", "of_which_eV": {"zero-point": -0.14, "spin–orbit": 0.0}}, {"dissociative ionisation": "e⁻ + Ru(allyl)(cod) → Ru(cod)⁺ + allyl + 2 e⁻", "eV": {"ωB97M-V": 8.89, "PBE0-D3(BJ)": 8.79, "r²SCAN-D4": 8.83, "B2GP-PLYP-D3(BJ)": 9.1}, "agreement": "They agree on its sign, and span 0.31 eV (3% of ωB97M-V's).", "of_which_eV": {"zero-point": -0.1, "spin–orbit": 0.0}, "dissociation_energy_of_Ru(allyl)(cod)⁺_into_these_in_ωB97M-V_eV": 2.69}, {"dissociative ionisation": "e⁻ + Ru(allyl)(cod) → Ru(cod) + allyl⁺ + 2 e⁻", "eV": {"ωB97M-V": 10.82, "PBE0-D3(BJ)": 10.92, "r²SCAN-D4": 11.05, "B2GP-PLYP-D3(BJ)": 10.74}, "agreement": "They agree on its sign, and span 0.31 eV (3% of ωB97M-V's).", "of_which_eV": {"zero-point": -0.08, "spin–orbit": 0.0}, "dissociation_energy_of_Ru(allyl)(cod)⁺_into_these_in_ωB97M-V_eV": 4.62}, {"dissociative attachment": "e⁻ + Ru(allyl)(cod) → Ru(cod)⁻ + allyl", "eV": {"ωB97M-V": 2.79, "PBE0-D3(BJ)": 2.59, "r²SCAN-D4": 2.56, "B2GP-PLYP-D3(BJ)": 2.65}, "agreement": "They agree on its sign, and span 0.23 eV (8% of ωB97M-V's).", "of_which_eV": {"zero-point": -0.17, "spin–orbit": 0.0}, "dissociation_energy_of_Ru(allyl)(cod)⁻_into_these_in_ωB97M-V_eV": 3.92}, {"dissociative attachment": "e⁻ + Ru(allyl)(cod) → Ru(cod) + allyl⁻", "eV": {"ωB97M-V": 2.33, "PBE0-D3(BJ)": 2.33, "r²SCAN-D4": 2.41, "B2GP-PLYP-D3(BJ)": 2.3}, "agreement": "They agree on its sign, and span 0.11 eV (5% of ωB97M-V's).", "of_which_eV": {"zero-point": -0.22, "spin–orbit": 0.0}, "dissociation_energy_of_Ru(allyl)(cod)⁻_into_these_in_ωB97M-V_eV": 3.46}, {"ion pair": "e⁻ + Ru(allyl)(cod) → Ru(cod)⁺ + allyl⁻ + e⁻", "eV": {"ωB97M-V": 8.4, "PBE0-D3(BJ)": 8.39, "r²SCAN-D4": 8.5, "B2GP-PLYP-D3(BJ)": 8.64}, "agreement": "They agree on its sign, and span 0.25 eV (3% of ωB97M-V's).", "of_which_eV": {"zero-point": -0.17, "spin–orbit": 0.0}}]}, {"parts": [{"species": "Ru(allyl)", "name": "(allyl)ruthenium", "spins": {"Ru(allyl)": "doublet", "Ru(allyl)⁺": "triplet", "Ru(allyl)⁻": "singlet"}, "in_ωB97M-V_eV": {"adiabatic ionisation energy": 6.49, "adiabatic electron affinity": 0.3}}, {"species": "cod", "name": "1,5-cyclooctadiene", "spins": {"cod": "singlet", "cod⁺": "doublet"}, "in_ωB97M-V_eV": {"adiabatic ionisation energy": 8.54}, "notes": ["No form of cod⁻ was found that holds its electron and lies less than 1 eV above cod, in ωB97X-D3(BJ) and without zero-point energy."]}], "thresholds": [{"bond dissociation energy at 0 K": "Ru(allyl)(cod) → Ru(allyl) + cod", "eV": {"ωB97M-V": 2.93, "PBE0-D3(BJ)": 3.13, "r²SCAN-D4": 3.38, "B2GP-PLYP-D3(BJ)": 3.32}, "agreement": "They agree on its sign, and span 0.45 eV (15% of ωB97M-V's).", "of_which_eV": {"zero-point": -0.06, "spin–orbit": -0.02}}, {"dissociative ionisation": "e⁻ + Ru(allyl)(cod) → Ru(allyl)⁺ + cod + 2 e⁻", "eV": {"ωB97M-V": 9.42, "PBE0-D3(BJ)": 9.62, "r²SCAN-D4": 9.9, "B2GP-PLYP-D3(BJ)": 9.95}, "agreement": "They agree on its sign, and span 0.53 eV (6% of ωB97M-V's).", "of_which_eV": {"zero-point": -0.03, "spin–orbit": -0.01}, "dissociation_energy_of_Ru(allyl)(cod)⁺_into_these_in_ωB97M-V_eV": 3.22}, {"dissociative ionisation": "e⁻ + Ru(allyl)(cod) → Ru(allyl) + cod⁺ + 2 e⁻", "eV": {"ωB97M-V": 11.46, "PBE0-D3(BJ)": 11.47, "r²SCAN-D4": 11.62, "B2GP-PLYP-D3(BJ)": 11.84}, "agreement": "They agree on its sign, and span 0.38 eV (3% of ωB97M-V's).", "of_which_eV": {"zero-point": -0.12, "spin–orbit": -0.02}, "dissociation_energy_of_Ru(allyl)(cod)⁺_into_these_in_ωB97M-V_eV": 5.26}, {"dissociative attachment": "e⁻ + Ru(allyl)(cod) → Ru(allyl)⁻ + cod", "eV": {"ωB97M-V": 2.65, "PBE0-D3(BJ)": 2.76, "r²SCAN-D4": 2.9, "B2GP-PLYP-D3(BJ)": 2.98}, "agreement": "They agree on its sign, and span 0.33 eV (12% of ωB97M-V's).", "of_which_eV": {"zero-point": -0.09}, "dissociation_energy_of_Ru(allyl)(cod)⁻_into_these_in_ωB97M-V_eV": 3.79}, {"ion pair": "e⁻ + Ru(allyl)(cod) → Ru(allyl)⁻ + cod⁺ + e⁻", "eV": {"ωB97M-V": 11.19, "PBE0-D3(BJ)": 11.1, "r²SCAN-D4": 11.14, "B2GP-PLYP-D3(BJ)": 11.51}, "agreement": "They agree on its sign, and span 0.41 eV (4% of ωB97M-V's).", "of_which_eV": {"zero-point": -0.15}}]}], "notes": ["In ωB97M-V the lowest dissociative ionisation here is e⁻ + Ru(allyl)(cod) → Ru(cod)⁺ + allyl + 2 e⁻, at 8.89 eV. It's the lowest in the other methods too.", "In ωB97M-V the lowest dissociative attachment here is e⁻ + Ru(allyl)(cod) → Ru(cod) + allyl⁻, at 2.33 eV. It's the lowest in the other methods too."]}, "structures": [{"species": "Ru(allyl)(cod)", "spin": "doublet", "⟨S²⟩_in_ωB97M-V": 0.76, "in_ωB97X-D3(BJ)": {"parts": [{"part": "Ru", "count": 1, "Hirshfeld_charge_e": 0.38, "Hirshfeld_spin": 0.96}, {"part": "allyl", "count": 1, "distances_Å": {"Ru–C": [2.144, 2.174, 2.175]}, "Hirshfeld_charge_e": -0.21, "Hirshfeld_spin": 0.03}, {"part": "cod", "count": 1, "distances_Å": {"Ru–C": [2.144, 2.15, 2.159, 2.171]}, "Hirshfeld_charge_e": -0.17, "Hirshfeld_spin": 0.02}], "angles_degrees": {"allyl–Ru–cod": [178]}, "zero_point_energy_eV": 6.931, "atoms_Å": "Ru 0.000 0.000 0.000; C -0.415 2.117 0.278; C 0.941 1.923 -0.100; C 1.316 1.192 -1.255; H -0.634 2.587 1.241; H -1.165 2.299 -0.504; H 1.707 2.060 0.677; H 2.374 0.971 -1.427; H 0.707 1.282 -2.166; C 0.817 -2.672 1.213; C -0.569 -2.435 1.844; C -1.090 -1.032 1.568; C -1.960 -0.696 0.519; C -2.412 -1.671 -0.554; C -1.269 -2.548 -1.112; C 0.078 -1.832 -1.124; C 1.016 -1.904 -0.078; H 0.990 -3.754 1.055; H 1.596 -2.342 1.920; H -0.503 -2.588 2.933; H -1.294 -3.180 1.483; H -1.073 -0.346 2.424; H -2.611 0.175 0.659; H -3.234 -2.308 -0.178; H -2.843 -1.079 -1.379; H -1.186 -3.484 -0.540; H -1.521 -2.852 -2.140; H 0.469 -1.576 -2.116; H 2.062 -1.704 -0.338"}}, {"species": "Ru(allyl)(cod)⁺", "spin": "singlet", "spins_relaxed": ["singlet", "triplet"], "electronic_energies_of_other_low_spins_over_this_one_eV": {"triplet": {"ωB97M-V": 0.22, "PBE0-D3(BJ)": 0.25, "r²SCAN-D4": 0.32, "B2GP-PLYP-D3(BJ)": 0.58}}, "starts_relaxed": {"by the learned potential": 52, "by DFT": 5}, "in_ωB97X-D3(BJ)": {"parts": [{"part": "Ru", "count": 1, "Hirshfeld_charge_e": 0.51}, {"part": "allyl", "count": 1, "distances_Å": {"Ru–C": [2.067, 2.172, 2.187]}, "Hirshfeld_charge_e": 0.14}, {"part": "cod", "count": 1, "distances_Å": {"Ru–C": [2.101, 2.15, 2.185, 2.228]}, "Hirshfeld_charge_e": 0.35}], "angles_degrees": {"allyl–Ru–cod": [137]}, "zero_point_energy_eV": 7.011, "atoms_Å": "Ru 0.000 0.000 0.000; C 1.046 1.844 0.537; C 1.768 1.178 -0.450; C 1.030 0.776 -1.616; H 1.463 1.984 1.539; H 0.242 2.543 0.255; H 2.748 0.747 -0.222; H 1.513 0.149 -2.371; H 0.305 1.494 -2.034; C -0.482 -2.162 -2.139; C 0.705 -2.713 -1.332; C 1.269 -1.702 -0.340; C 0.933 -1.581 1.023; C -0.151 -2.364 1.731; C -1.389 -2.607 0.848; C -1.685 -1.391 -0.010; C -1.321 -1.196 -1.337; H -1.119 -2.984 -2.509; H -0.118 -1.638 -3.035; H 1.510 -2.998 -2.024; H 0.433 -3.634 -0.800; H 2.265 -1.336 -0.605; H 1.697 -1.148 1.682; H 0.269 -3.315 2.102; H -0.443 -1.801 2.634; H -1.270 -3.501 0.223; H -2.259 -2.802 1.492; H -2.469 -0.721 0.379; H -1.876 -0.445 -1.913"}}, {"species": "Ru(allyl)(cod)⁻", "spin": "singlet", "spins_relaxed": ["singlet", "triplet"], "starts_relaxed": {"by the learned potential": 30, "by DFT": 3}, "in_ωB97X-D3(BJ)": {"parts": [{"part": "Ru", "count": 1, "Hirshfeld_charge_e": 0.34}, {"part": "allyl", "count": 1, "distances_Å": {"Ru–C": [2.116, 2.154, 2.159]}, "Hirshfeld_charge_e": -0.51}, {"part": "cod", "count": 1, "distances_Å": {"Ru–C": [2.07, 2.075, 2.102, 2.119]}, "Hirshfeld_charge_e": -0.82}], "angles_degrees": {"allyl–Ru–cod": [149]}, "zero_point_energy_eV": 6.837, "atoms_Å": "Ru 0.000 0.000 0.000; C -0.034 1.994 0.813; C 1.311 1.523 0.660; C 1.706 1.145 -0.663; H -0.413 2.220 1.818; H -0.445 2.643 0.020; H 1.953 1.327 1.528; H 2.704 0.718 -0.831; H 1.329 1.753 -1.505; C 1.149 -2.369 1.449; C -0.170 -2.107 2.199; C -0.817 -0.801 1.731; C -1.822 -0.783 0.697; C -2.268 -2.038 -0.044; C -1.077 -2.817 -0.649; C 0.128 -1.909 -0.911; C 1.161 -1.712 0.076; H 1.358 -3.459 1.385; H 1.982 -1.930 2.026; H 0.022 -2.063 3.287; H -0.869 -2.949 2.057; H -0.922 -0.048 2.527; H -2.618 -0.026 0.806; H -2.888 -2.709 0.592; H -2.930 -1.714 -0.869; H -0.792 -3.654 0.016; H -1.394 -3.295 -1.593; H 0.459 -1.882 -1.962; H 2.181 -1.560 -0.309"}}], "notes_on_the_results": {"doubts": ["The triplet of Ru(allyl)⁻ lies too close to its singlet to be sure of its spin.", "In ωB97M-V, Ru(allyl)⁻ is a mixture of spins (⟨S²⟩ is 0.88, against 0.00 for a pure singlet), and no energy is corrected for that.", "The run of Ru(allyl)⁻ with spin–orbit coupling didn't converge in its own spin, so its values lack that shift."]}, "run_times": ["ωB97X-D3(BJ) relaxations of a neutral species, with its vibrations, and its single points in four functionals and with spin–orbit coupling, and its ions at that structure, its Hartree–Fock orbitals and its dipole in small fields, in PySCF (29 atoms): 3,795 s on 16 vCPUs (AMD EPYC).", "search over the ions' shapes, conformers and spins, with the learned potential OrbMol-v2, 5 runs (8 to 29 atoms): 38 to 461 s each on 4 vCPUs (AMD EPYC, Intel Xeon).", "ωB97X-D3(BJ) relaxations of a cation, with its vibrations, and its single points in four functionals and with spin–orbit coupling, in PySCF (29 atoms): 2,647 s on 16 vCPUs (AMD EPYC).", "ωB97X-D3(BJ) relaxations of an anion, with its vibrations, and its single points in four functionals and with spin–orbit coupling, in PySCF (29 atoms): 2,407 s on 16 vCPUs (AMD EPYC).", "ωB97X-D3(BJ) relaxations of a neutral species, with its vibrations, and its single points in four functionals and with spin–orbit coupling, and its ions at that structure, its Hartree–Fock orbitals and its dipole in small fields, in PySCF, 2 runs (20 to 21 atoms): 596 to 1,356 s each on 8 vCPUs (AMD EPYC, Intel Xeon).", "ωB97X-D3(BJ) relaxations of a cation, with its vibrations, and its single points in four functionals and with spin–orbit coupling, in PySCF, 2 runs (20 to 21 atoms): 1,053 to 1,406 s each on 8 vCPUs (AMD EPYC).", "ωB97X-D3(BJ) relaxations of an anion, with its vibrations, and its single points in four functionals and with spin–orbit coupling, in PySCF (21 atoms): 2,339 s on 8 vCPUs (AMD EPYC).", "ωB97X-D3(BJ) relaxations of a neutral species, with its vibrations, and its single points in four functionals and with spin–orbit coupling, and its ions at that structure, its Hartree–Fock orbitals and its dipole in small fields, in PySCF, 2 runs (8 to 9 atoms): 275 to 1,168 s each on 4 vCPUs (AMD EPYC).", "ωB97X-D3(BJ) relaxations of a cation, with its vibrations, and its single points in four functionals and with spin–orbit coupling, in PySCF, 2 runs (8 to 9 atoms): 130 to 805 s each on 4 vCPUs (AMD EPYC).", "ωB97X-D3(BJ) relaxations of an anion, with its vibrations, and its single points in four functionals and with spin–orbit coupling, in PySCF, 2 runs (8 to 9 atoms): 205 to 1,515 s each on 4 vCPUs (AMD EPYC).", "ωB97X-D3(BJ) relaxations of an anion, in PySCF (20 atoms): 167 s on 8 vCPUs (AMD EPYC)."]}